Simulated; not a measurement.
{"formula": "Pb2SnS2Cl2", "space_group": "C2/m", "property": "band gap", "method": {"name": "HSE06, without phonons or spin–orbit coupling, but for the values that name the coupling", "program": "dft", "known_error": "In our tests on ten halides of Tl or Pb, HSE06 without spin–orbit coupling missed the measured gap by 0.3 eV on average, either way."}, "notes": ["HSE06's band edges were sought on its k-mesh, at points where the ground state's bands lie at or near their edges, and where its own levels pointed to a narrower gap. So a place that symmetry doesn't fix is usually taken from those bands, and is only rough.", "The change that spin–orbit coupling makes to the gap is from HSE06 made self-consistent with it.", "In our tests on five halides of Tl or Pb, HSE06's gap with the coupling was 0.4 to 1.0 eV narrower than the measured one.", "Coordinates of k are in the reciprocal axes of the conventional cell."], "structure": {"cell": {"a": 14.489, "b": 4.095, "c": 7.568, "beta": 115.11}, "sites": [["Pb", "4i", 0.1551, 0, 0.5782], ["Sn", "2a", 0, 0, 0], ["S", "4i", 0.2081, 0, 0.2648], ["Cl", "4i", 0.4766, 0, 0.2423]], "relaxed_in": "r²SCAN+rVV10", "starting_structure": "a calculated one from the Alexandria database"}, "values": {"band_gap_eV": 1.75, "gap_type": "indirect", "valence_top_at": "near k = (0, 0.05, 0.5)", "conduction_bottom_at": "zone-boundary point k = (1, 0, −0.5)", "least_direct_gap_eV": 1.81, "least_direct_gap_at": "near k = (0.07, 0, 0.29)", "band_gap_with_spin_orbit_eV": 1.52, "least_direct_gap_with_spin_orbit_eV": 1.67}, "ground_state": {"method": "r²SCAN+rVV10", "program": "dft", "energy_above_hull_meV_per_atom": 116, "band_gap_eV": 1.39, "band_gap_with_spin_orbit_eV": 1.17, "magnetic_order": "none"}, "run_times": {"this_property": ["HSE06 single point with band energies, 2 runs (7 atoms): 10 s (30 k-points, bands at 3 k-points) and 58 s (80 k-points, bands at 6 k-points) on 16 vCPUs.", "HSE06+SOC single point with band energies (7 atoms, 30 k-points, bands at 3 k-points): 2.0 min on 16 vCPUs (Intel Xeon).", "Together these used 50 vCPU-minutes."]}}